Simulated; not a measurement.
{"formula": "SrO2", "space_group": "I4/mmm", "property": "relaxed structure and ground state", "method": {"name": "optB86b-vdW", "program": "VASP 6.6.1", "in_general": "The crystal is relaxed with density functional theory in VASP, a plane-wave PAW code, using optB86b-vdW, a nonlocal van der Waals functional, with spin. DFT starts from a learned potential's guess (PET-MAD or PET-OMat) where that lies near the starting structure, and from the starting structure too where the guess goes far. A few collinear magnetic orders are tried wherever a moment survives, and the relaxation keeps the starting symmetry unless such an order lowers it. All this is at 0 K, for perfectly ordered crystals, without zero-point energy, spin–orbit coupling or a Hubbard U. VASP gives the energies, forces and stresses, and our own optimiser moves the atoms and the cell, with the stress corrected for the finite cutoff."}, "structure": {"cell": {"a": 3.533, "c": 6.695}, "sites": [["Sr", "2a", 0, 0, 0], ["O", "4e", 0, 0, 0.3876]], "relaxed_in": "optB86b-vdW", "starting_structure": "a measured one from the Crystallography Open Database", "before_relaxation": {"space_group": "I4/mmm", "cell": {"a": 3.55, "c": 6.55}, "sites": [["Sr", "2a", 0, 0, 0], ["O", "4e", 0, 0, 0.397]]}}, "values": {"volume_Å3_per_atom": 13.93, "density_g_per_cm3": 4.75, "formation_energy_eV_per_atom": -2.117, "band_gap_eV": 2.99, "least_direct_gap_eV": 3.06, "magnetic_order": "none"}, "measured": ["Measured at an unlisted temperature: a = 3.550 Å and c = 6.550 Å (Zeitschrift für Kristallographie 92, 344, 1935; COD 1010114). Cells that old were often given in kX units, and so may be 0.2% too short. The relaxed volume is 1.2% larger. In the measured cell, the relaxed fractional coordinates put every atom within 0.07 Å of its measured place."], "notes_on_the_results": {"notes": ["Relaxed SrO₂: space group I4/mmm, 3 atoms in the primitive cell, 13.93 Å³ per atom, 4.75 g/cm³", "Neighbours: Sr has 10 O (2 at 2.60 and 8 at 2.61 Å). O has 1 O at 1.50 Å and 5 Sr (1 at 2.60 and 4 at 2.61 Å). The shortest Sr–Sr distance is 3.53 Å.", "Formation energy: −2.117 eV per atom, from fcc Sr (space group Fm-3m) and O₂ molecules.", "Magnetism: no moments survive from a start with parallel spins.", "Band gap (optB86b-vdW): 2.99 eV, indirect, from the zone-boundary point k = (0, 0, 1) to a point near k = (0, 0, 0.59). The least direct gap is 3.06 eV, at the zone-boundary point k = (0, 0, 1). Here k is in the reciprocal axes of the conventional cell."]}, "run_times": {"this_calculation": ["VASP, optB86b-vdW single point, 2 runs (3 atoms): 18 s (432 k-points) and 21 s (5×5×5 k-mesh, spin-polarised, light settings) on 16 vCPUs.", "The learned potential PET-OMat, finite-difference Hessian to precondition DFT's relaxation (3 atoms): 12 s on 4 vCPUs (AMD EPYC).", "VASP, optB86b-vdW relaxation (3 atoms, 5×5×5 k-mesh, 3 steps): 19 s on 16 vCPUs (AMD EPYC).", "VASP, optB86b-vdW single point with band energies (3 atoms, 200 k-points, bands at 158 k-points): 31 s on 16 vCPUs (Intel Xeon).", "Together these used 25 vCPU-minutes."]}}